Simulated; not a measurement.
{"formula": "W2B", "space_group": "I4/mcm", "property": "vacancy", "of": {"defect": "B vacancy", "charge": 0}, "method": {"name": "r²SCAN supercell, relaxed in a fixed cell", "program": "dft", "known_error": "In 25 pure metals the vacancy's energy was 0.3 eV from the measured one on average and up to 1.1 eV off; no alloy or metallic compound was checked, and of magnetic compounds only two oxides, whose O vacancies were 0.3 and 0.9 eV too high."}, "notes": ["It is in a supercell of 96 atoms that repeats every 11.1 Å.", "In the compound the chemical potential of B is at most its element's, and wherever it is lower, the vacancy costs less by as much.", "The values leave out spin–orbit coupling."], "structure": {"cell": {"a": 5.561, "c": 4.758}, "sites": [["W", "8h", 0.1699, 0.6699, 0], ["B", "4a", 0, 0, 0.25]], "relaxed_in": "r²SCAN", "starting_structure": "a measured one from the Crystallography Open Database"}, "values": {"formation_energy_with_its_atom_put_in_its_element_eV": 2.01, "the_same_with_no_atom_moved_eV": 2.09, "element_as": "α-rhombohedral B (space group R-3m)", "change_of_net_moment_muB": 0.0}, "ground_state": {"method": "r²SCAN", "program": "dft", "energy_above_hull_meV_per_atom": 0, "magnetic_order": "none"}, "notes_on_the_results": {"notes": ["Relaxing moves the nearest atoms: 2 B by 0.05 Å inwards on average; 8 W by 0.03 Å inwards on average.", "A learned potential (PET-OMat) gave DFT its first guess, and found no other low minimum by pushing the atoms around this vacancy."]}, "run_times": {"this_property": ["The learned potential PET-OMat, relaxations of a supercell with a vacancy (95 atoms, 1 defect position): 41 s on 16 vCPUs (AMD EPYC).", "r²SCAN relaxation in a fixed cell, 2 runs (16 k-points, 4 steps): 3.4 min (96 atoms) and 4.6 min (95 atoms) on 16 vCPUs.", "r²SCAN single point, 5 runs: from 43 s (95 atoms, 16 k-points) to 4.9 min (95 atoms, 147 k-points) on 16 vCPUs, summing to 12 min.", "r²SCAN single point (6 atoms, 256 k-points): 2 s on 4 vCPUs (AMD EPYC).", "Together these used 5.6 vCPU-hours.", "Its runs, timed or not, include those on the perfect crystal, but not any shared ones behind its element's energy."]}}